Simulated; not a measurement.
{"formula": "KNi3AlSi3O10(OH)2", "space_group": "P1", "property": "refractive index and optical absorption", "method": {"name": "r²SCAN+U by independent particles, moved to HSE06's gap, without excitons, local fields, phonons or spin–orbit coupling", "program": "dft", "known_error": "We have no test on magnets, and in our tests on 54 other crystals with direct gaps over 1.2 eV, it missed the refractive index measured below the gap by 3% on average."}, "notes": ["In a magnet one shift for all transitions is crude, and those within an ion's own shell, which colour many such crystals, are missing.", "The onsets share the error of HSE06's gap. In our tests on 44 magnetic insulators of 3d metals, HSE06 missed the measured gap, mostly an edge of absorption, by 0.7 eV on average, and was usually too wide.", "The remaining notes are on the crystal's structure and ground state.", "In our tests on oxides of divalent Mn or Ni, the gap in r²SCAN with a U was mostly too narrow, by up to 1.8 eV.", "r²SCAN+U can choose the wrong magnetic order, or give one to a crystal that really has none."], "caution": "The crystal's structure or ground state is in some doubt; see the notes after the results.", "values": {"refractive_index_at_long_wavelengths": 1.65, "electronic_permittivity": 2.73, "refractive_index_at_589_nm": 1.67, "birefringence_at_long_wavelengths": 0.002, "birefringence_at_589_nm": 0.002, "abbe_number": 57, "onset_of_direct_absorption_at_1_per_μm_eV": 5.83, "onset_above_band_gap_eV": 1.27, "onset_of_direct_absorption_at_10_per_μm_eV": 6.18, "direct_absorption_at_589_nm_per_μm": 0, "efficiency_of_an_ideal_solar_cell_0.5_μm_thick_by_direct_absorption_percent": 0.0}, "structure": {"cell": {"a": 5.287, "b": 5.288, "c": 10.414, "alpha": 80.18, "beta": 85.44, "gamma": 60.01}, "sites": [["K", "1a", 0.0064, -0.0077, 0.0076], ["Ni", "1a", 0.0013, 0.4936, 0.5286], ["Ni", "1a", 0.3357, 0.8193, 0.5285], ["Ni", "1a", 0.663, 0.1576, 0.5289], ["Al", "1a", 0.3375, 0.3983, 0.7942], ["H", "1a", 0.9878, 0.8944, 0.3297], ["H", "1a", 1.0034, 0.0952, 0.7155], ["Si", "1a", 0.3304, 0.2477, 0.2595], ["Si", "1a", 0.6704, 0.7305, 0.7978], ["Si", "1a", 0.664, 0.5821, 0.2594], ["O", "1a", 0.0017, 0.1257, 0.6219], ["O", "1a", -0.0036, 0.4376, 0.1997], ["O", "1a", 0.3325, 0.1927, 0.415], ["O", "1a", 0.3357, 0.4564, 0.6245], ["O", "1a", 0.4311, 0.6322, 0.8529], ["O", "1a", 0.4942, 0.9357, 0.1993], ["O", "1a", 0.498, 0.4334, 0.2006], ["O", "1a", 0.5921, 0.0312, 0.8527], ["O", "1a", 0.6674, 0.7861, 0.6368], ["O", "1a", 0.6672, 0.5301, 0.4148], ["O", "1a", 0.9911, 0.4711, 0.8523], ["O", "1a", 0.995, 0.8627, 0.4231]], "relaxed_in": "r²SCAN+U (U = 2.4 eV on Ni)", "starting_structure": "a calculated one from the Materials Project"}, "ground_state": {"method": "r²SCAN+U", "program": "dft", "energy_above_hull_meV_per_atom": 0, "magnetic_order": "ferromagnetic", "kind_of_order_is_decided_in_this_method": false}, "notes_on_the_results": {"notes": ["Every transition is moved up by 1.03 eV, which makes the least direct gap 4.56 eV, as in HSE06. That is also its band gap.", "The transition across r²SCAN+U's least direct gap, at Γ, is forbidden or nearly so: its Kane energy 2|p|²/m is under 0.01 eV. The first transition at that point whose mean Kane energy is 1 eV or more lies 1.77 eV higher.", "Direct absorption that is under 1 per μm, but can still matter in a thick piece, begins at the least direct gap of 4.56 eV.", "The polarisations' onsets lie close together: their spread, from where one reaches 1 per μm to where all do, is 0.06 eV.", "Up to 12 eV, the mean ε₂, smoothed by 0.1 eV, has peaks of 0.95 at 6.5 eV and 1.6 at 8.5 eV.", "The remaining notes are on the crystal's structure and ground state.", "The magnetic order is undecided, since the lowest states are too close to rank with confidence."]}, "run_times": {"this_property": ["HSE06 single point with band energies (22 atoms, 24 k-points, bands at 7 k-points, spin-polarised): 87 s on 16 vCPUs (Intel Xeon).", "r²SCAN+U single point with independent-particle optics (22 atoms, 168 k-points, 152 bands, k·p interpolation between the k-points, spin-polarised): 4.3 min on 16 vCPUs (Intel Xeon).", "r²SCAN+U single point with independent-particle optics (22 atoms, 168 k-points, 1 k-point for the optics, 51 empty bands, spin-polarised): 5.0 min on 16 vCPUs (Intel Xeon).", "Together these used 2.9 vCPU-hours."]}}